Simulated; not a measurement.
{"formula": "PrRu4P12", "space_group": "Im-3", "property": "relaxed structure and ground state", "method": {"name": "vdW-DF-cx", "program": "VASP 6.6.1", "in_general": "The crystal is relaxed with density functional theory in VASP, a plane-wave PAW code, using vdW-DF-cx, a nonlocal van der Waals functional, with spin. DFT starts from a learned potential's guess (PET-MAD or PET-OMat) where that lies near the starting structure, and from the starting structure too where the guess goes far. A few collinear magnetic orders are tried wherever a moment survives, and the relaxation keeps the starting symmetry unless such an order lowers it. All this is at 0 K, for perfectly ordered crystals, without zero-point energy, spin–orbit coupling or a Hubbard U. VASP gives the energies, forces and stresses, and our own optimiser moves the atoms and the cell, with the stress corrected for the finite cutoff.", "caveats": ["Holding 4f in the core can leave false steps in formation energy against La and Lu, which keep it in the valence. We haven't measured them in vdW-DF-cx. A frozen 4f shell overstates the lanthanides' contraction. In our r²SCAN tests against measured cells, insulators' volumes were typically 2% too large with Pr or Nd and 1 to 2% too small with Dy to Tm, against 0.5% too large with Y, La or Lu.", "Our PAW files hold the 4f electrons of Pr in the core, as those of a trivalent ion, so its 4f moments and levels are left out unless a method treats that shell by name."]}, "notes": ["Pr is calculated as trivalent, with its 4f electrons held in the core, so their moment and levels are left out.", "Holding 4f in the core can leave false steps in formation energy against La and Lu, which keep it in the valence. We haven't measured them in vdW-DF-cx. A frozen 4f shell overstates the lanthanides' contraction. In our r²SCAN tests against measured cells, insulators' volumes were typically 2% too large with Pr or Nd and 1 to 2% too small with Dy to Tm, against 0.5% too large with Y, La or Lu."], "structure": {"cell": {"a": 8.054}, "sites": [["Pr", "2a", 0, 0, 0], ["Ru", "8c", 0.25, 0.25, 0.25], ["P", "24g", 0, 0.1445, 0.3574]], "relaxed_in": "vdW-DF-cx", "starting_structure": "a calculated one from the Materials Project", "before_relaxation": {"space_group": "Im-3", "cell": {"a": 8.072}, "sites": [["Pr", "2a", 0, 0, 0], ["Ru", "8c", 0.25, 0.25, 0.25], ["P", "24g", 0, 0.1434, 0.3584]]}}, "values": {"volume_Å3_per_atom": 15.37, "density_g_per_cm3": 5.83, "formation_energy_eV_per_atom": -0.72, "band_gap_eV": 0.0, "magnetic_order_without_4f_moments": "none"}, "notes_on_the_results": {"notes": ["Relaxed PrRu₄P₁₂: space group Im-3, 17 atoms in the primitive cell, 15.37 Å³ per atom, 5.83 g/cm³", "Neighbours: Pr has 12 P at 3.10 Å and 8 Ru at 3.49 Å. Ru has 6 P at 2.35 Å and 2 Pr at 3.49 Å [RuP₆ octahedron, angles 82 to 98°]. P has 2 P at 2.30 and 2.33 Å, 2 Ru at 2.35 Å and 1 Pr at 3.10 Å.", "Formation energy: −0.720 eV per atom, from double hcp Pr (space group P6_3/mmc), hcp Ru (space group P6_3/mmc) and black P (space group Cmce; measured enthalpies usually start from red P or else from white P, which lies higher).", "Magnetism: no moments survive from a start with parallel spins. Pr's 4f moment is left out, since its 4f electrons are held in the core.", "Band gap (vdW-DF-cx): none, so it is a metal. The density of states at the Fermi level, averaged over about 0.1 eV, is 0.26 per eV per atom."]}, "run_times": {"this_calculation": ["The learned potential PET-OMat, first guess at the structure, which DFT may not use (17 atoms): 8 s on 4 vCPUs (AMD EPYC).", "VASP, vdW-DF-cx single point, 2 runs (17 atoms): 38 s (3×3×3 k-mesh, spin-polarised, light settings) and 54 s (6×6×6 k-mesh) on 32 vCPUs (Intel Xeon).", "The learned potential PET-OMat, finite-difference Hessian to precondition DFT's relaxation (17 atoms): 19 s on 4 vCPUs (AMD EPYC).", "VASP, vdW-DF-cx relaxation (17 atoms, 5×5×5 k-mesh, 4 steps): 2.1 min on 32 vCPUs (Intel Xeon).", "VASP, vdW-DF-cx single point with band energies (17 atoms, 6×6×6 k-mesh, bands at 35 k-points): 87 s on 32 vCPUs (AMD EPYC).", "Together these used 2.8 vCPU-hours."]}}